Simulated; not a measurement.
{"formula": "Mn5Sb", "space_group": "Cmmm", "property": "magnetocrystalline anisotropy and orbital moments", "method": {"name": "r²SCAN with spin–orbit coupling, in the projected form, by second variation, summed by tetrahedra", "program": "dft", "known_error": "On 20 ferromagnetic metals in our tests, given their measured structures and orders, it had the measured easy direction for 16 and the anisotropy constant within a factor of two for 10, but another order can reverse its sign. r²SCAN has no unique form for spins that can tilt. On 60 random magnets with small cells, in the DFT code but with smearing, older PAW data and coarser k-meshes, the spin–orbit part in its multicollinear form, which we trust less, differed from the projected form's by a median of 21%, and had the other sign for 6. In the projected form, second variation came within 10% of self-consistent runs for 56 of the 58 of those that had both."}, "notes": ["The anisotropy field is 2K/M, the magnetic hardness is √(K/μ₀M²), and the bound on the energy product is for a coercivity as large as that field.", "The anisotropy is for 0 K, and includes the dipolar energy. We haven't tested the orbital moments against measurements.", "The remaining notes are on the crystal's structure and ground state.", "A non-collinear magnetic order, of which none was calculated, may be lower.", "r²SCAN can give a metal moments that are too large, or that the real one lacks, and can choose the wrong order.", "r²SCAN's large moments on Mn made several metals' volumes over 5% too large in our tests."], "caution": "The crystal's structure or ground state is in some doubt; see the notes after the results.", "values": {"anisotropy_constant_MJ_per_m3": 0.22, "anisotropy_energy_meV_per_magnetic_atom": 0.025, "easy_axis": "c", "hard_axis": "b", "direction_is_clear_of_the_k_point_error": true, "anisotropy_field_T": 1.4, "magnetic_hardness_parameter": 1.33, "bound_on_the_energy_product_kJ_per_m3": 30, "spin_magnetisation_T": 0.39, "orbital_moments_μB": {"spins along c": {"Mn1": 0.018, "Mn2": 0.01, "Mn3": 0.012, "Sb": 0.003}, "spins along a": {"Mn1": 0.019, "Mn2": 0.013, "Mn3": 0.01, "Sb": 0.003}}}, "structure": {"cell": {"a": 4.039, "b": 11.588, "c": 4.033}, "sites": [["Mn", "2a", 0, 0, 0], ["Mn", "4i", 0, 0.3272, 0], ["Mn", "4j", 0, 0.1745, 0.5], ["Sb", "2c", 0.5, 0, 0.5]], "relaxed_in": "r²SCAN", "starting_structure": "a calculated one from the Alexandria database"}, "ground_state": {"method": "r²SCAN", "program": "dft", "energy_above_hull_meV_per_atom": 34, "magnetic_order": "ferrimagnetic", "kind_of_order_is_decided_in_this_method": false}, "notes_on_the_results": {"notes": ["In the calculated order, spins are opposed in all of the Mn3–Mn3 pairs at 2.67 Å and in all of the Mn2–Mn3 pairs at 2.68 Å. An element's sites are numbered as they come in the structure. The real crystal's pattern can be another.", "Spin–orbit coupling is added to the collinear state by second variation. In r²SCAN the spin moments within atomic spheres are Mn1 3.67; Mn2 3.60 and −3.83; Mn3 3.63 and −3.83 μB.", "The easiest direction is c. Spins along a cost 0.0254 meV per magnetic atom more, and along b, the hardest, 0.1729. The barrier between the first two is K = 0.215 MJ/m³, to within about 0.034 from the k-points and how they are summed.", "In meV per magnetic atom, the energy along a less that along c is made of +0.0224 from spin–orbit coupling in second variation with smearing, +0.0037 from removing the smearing and −0.0007 from the dipolar fields between the atoms (without a sample's shape). Half the change in each element's spin–orbit energy is Mn +0.0116, Sb +0.0097. That splits what two elements cause together equally between them, and would add up to the first part if second order were exact.", "Orbital moments are means over a site's atoms, projected on orthogonalised (Löwdin) atomic orbitals, in second variation, and positive where parallel to the atom's spin.", "The dipolar part is summed over the spin density of the run without spin–orbit coupling. It leaves out each atom's field on itself, taking an atom to be all the points that lie nearest to it.", "In its projected form, r²SCAN sees the spin density only along the direction that is being tested, so a tilt of the spins away from that direction has no exchange field.", "The finest k-mesh has 14,580 points. The directions' energies are summed on it by tetrahedra, which have no smearing but converge more slowly with the k-mesh. The density, the spin and orbital moments and the elements' shares have a Gaussian smearing of 0.1 eV. The PAW data and the cutoff, of 528 eV, are the defaults of the DFT code.", "The remaining notes are on the crystal's structure and ground state.", "The magnetic order is undecided, since most of the net moment is that of Mn spins, alone or in chains or layers, on which the other spins' couplings largely cancel, and no order was obtained that differs only in that these alternate.", "In its magnetic order, a distortion shifts atoms by up to 0.05 Å, which is averaged out in the structure that is given."]}, "run_times": {"this_property": ["r²SCAN single point (6 atoms, 540 k-points, spin-polarised): 42 s on 4 vCPUs (Intel Xeon).", "NumPy and SciPy, dipolar sum over the spin density: 4 s on 4 vCPUs (Intel Xeon).", "r²SCAN single point with force-theorem magnetic anisotropy, continued from the converged state, 2 runs (6 atoms, 540 k-points, spin-polarised): 6.1 min (4,320-point k-mesh for the non-self-consistent bands) and 14 min (14,580-point k-mesh for the non-self-consistent bands) on 4 vCPUs (Intel Xeon).", "Together these used 85 vCPU-minutes."]}}